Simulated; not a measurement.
{"formula": "Tl8USe6", "space_group": "R-3", "property": "Bader charges", "method": {"name": "r²SCAN+rVV10, with Bader's analysis of the density", "program": "our DFT code", "known_error": "In our tests on over 100 crystals, our DFT code's and VASP's mean charges of an element differed by 0.01 e in the median, and by about 0.3 e at most, in perchlorates, where our DFT code's match a calculation with all the electrons."}, "notes": ["Sites are numbered by element in the order of the structure's list, and are given only where an element's atoms differ by 0.05 e or more.", "A Bader charge is not an oxidation state: in a salt it's usually smaller, and in an alloy it also counts how the atoms share the space.", "Our own script averages the atoms' charges, and gives any maximum of the density on a bond between two like atoms of a non-metal or metalloid to those atoms.", "The values leave out spin–orbit coupling.", "The remaining notes are on the crystal's structure and ground state.", "A partly filled 5f shell has several states in r²SCAN, and a calculation can end in one that is up to 0.1 eV per atom above the lowest, with another gap and another ranking of the magnetic orders.", "The ground state's moments on uranium are the spins alone, without the orbital moments that spin–orbit coupling brings. The real moments on uranium, and their order, may be quite different, or they may vanish.", "r²SCAN puts the filled 5f levels of uranium too high and the empty ones too low, so the real gap may be much wider than r²SCAN's.", "With spin–orbit coupling a gap in r²SCAN+rVV10 is usually too narrow, so it needn't be nearer the real one than the gap without.", "r²SCAN+rVV10 can choose the wrong magnetic order, or give one to a crystal that really has none."], "caution": "The crystal's structure or ground state is in some doubt; see the notes after the results.", "values": {"mean_charges_e": {"Tl": 0.46, "U": 1.95, "Se": -0.94}, "charges_of_unlike_sites_e": {"Tl1": 0.52, "Tl2": 0.44}, "mean_basin_volumes_Å3": {"Tl": 32.5, "U": 21.5, "Se": 32.0}}, "structure": {"cell": {"a": 7.65, "c": 28.039}, "sites": [["Tl", "6c", 0, 0, 0.3311], ["Tl", "18f", 0.0104, 0.3503, 0.8797], ["U", "3a", 0, 0, 0], ["Se", "18f", 0.0128, 0.3038, 0.0618]], "relaxed_in": "r²SCAN+rVV10", "starting_structure": "a calculated one from the Alexandria database"}, "ground_state": {"method": "r²SCAN+rVV10", "program": "our DFT code", "energy_above_hull_meV_per_atom": 27, "magnetic_order": "antiferromagnetic"}, "notes_on_the_results": {"notes": ["The remaining notes are on the crystal's structure and ground state.", "The spins lie 7.7 Å or more apart and hardly couple, so they would be paramagnetic at all but the lowest temperatures.", "The ground state's band edges weren't searched for again with spin–orbit coupling, so its gap with that may be too wide."]}, "run_times": {"this_property": ["Our DFT code, r²SCAN+rVV10 single point with Bader charges (30 atoms, 64 k-points, spin-polarised): 8.4 min on 16 vCPUs (Intel Xeon)."]}}